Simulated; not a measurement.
{"formula": "SrMgSi2", "space_group": "Pnma", "property": "orbital make-up of the electronic states", "method": {"name": "r²SCAN, with Löwdin's projections of the states", "program": "our DFT code", "known_error": "In our tests on 61 crystals, our DFT code and VASP agreed within 0.05 eV on a centre and 1 point on a share nine times in ten, but another choice of orbitals often changes a share by 10 to 60% of itself, and typically moves a centre by 0.1 eV, or by 0.3 for an early metal's d and 0.7 for a metal's p."}, "notes": ["Our DFT code projects the states on free atoms' orbitals, made orthogonal by Löwdin's method, and our own script averages over energy, so counts and shares are approximate.", "A shell's centre is the mean energy of the middle 80% of its filled states, over all its element's atoms, and its marks are the means around their 10% and 90% points. Its count includes its share of the bonds, so a formally empty shell has one too.", "Energies are from the Fermi level, and states are counted down to −17 eV. A shell may have gaps between its marks, so its centre is a mean and needn't be a level. Weight in a distant band can pull a mark far out, and the centre too.", "Densities of states are of both spins, and are converged to about 5%, except beside narrow peaks and in dips. Those at the Fermi level are averaged over about 0.1 eV, so beside a steep edge they take in its tail.", "The rest of the states lies in shells that aren't named, such as most elements' outer s, or in no orbital, as between the atoms. Most metals' empty p shells aren't projected on, so their neighbours' counts and shares take in part of that weight.", "The empty d shell of Sr is projected on for the shares, and not for the counts.", "The d shell of Sr is wide enough to take in part of the neighbours' states, so its weight at the Fermi level can be too high."], "structure": {"cell": {"a": 14.397, "b": 4.439, "c": 11.397}, "sites": [["Sr", "4c", 0.0621, 0.25, 0.2403], ["Sr", "4c", 0.3045, 0.25, 0.478], ["Mg", "4c", 0.0596, 0.25, 0.5583], ["Mg", "4c", 0.3109, 0.25, 0.1817], ["Si", "4c", 0.0317, 0.25, 0.9714], ["Si", "4c", 0.1067, 0.25, 0.7889], ["Si", "4c", 0.2765, 0.25, 0.7759], ["Si", "4c", 0.3679, 0.25, 0.9534]], "relaxed_in": "r²SCAN", "starting_structure": "a calculated one from the Materials Project"}, "values": {"filled_shells": {"Si 3p": {"electrons_per_atom": 3.6, "centre_eV": -3.13, "lower_mark_eV": -6.7, "upper_mark_eV": -1.1}}, "states_at_the_fermi_level_per_eV_per_atom": 0.13, "mean_states_per_eV_per_atom_in_ranges_from_the_fermi_level": {"−1.5 to 0 eV": 0.26, "−0.3 to 0 eV": 0.14, "0 to 0.3 eV": 0.2, "0 to 1.5 eV": 0.38}, "shares_at_the_fermi_level_percent": {"Si 3p": 54, "Sr 4d": 28, "the rest": 18}, "states_at_the_fermi_level_per_eV_per_atom_of_its_element": {"Sr 4d": 0.14, "Si 3p": 0.14}}, "ground_state": {"method": "r²SCAN", "program": "our DFT code", "energy_above_hull_meV_per_atom": 0, "magnetic_order": "none"}, "notes_on_the_results": {"notes": ["Within 1.5 eV of the Fermi level the density of states, per eV and atom and averaged over about 0.1 eV, is highest (0.52) at +1.15 eV. Within 1.5 eV of the Fermi level it is lowest (0.13) at the Fermi level."]}, "run_times": {"this_property": ["Our DFT code, r²SCAN single point with density of states, 2 runs (32 atoms, 72 k-points, 450-point k-mesh for the density of states): 89 to 96 s each on 16 vCPUs (AMD EPYC).", "Of these, the runs added for the analysis of the shells (methods run: r²SCAN) used 24 vCPU-minutes.", "Of these, the runs added for the analysis of the Fermi level (methods run: r²SCAN) used 26 vCPU-minutes.", "A calculation may also rest on runs that weren't added for it."]}}